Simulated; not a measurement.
{"formula": "RuTe2", "space_group": "Pa-3", "property": "band gap's change with temperature", "method": {"name": "the non-adiabatic theory of Allen, Heine and Cardona, with r²SCAN's electrons and harmonic phonons from displaced atoms in a supercell, and a learned potential's thermal expansion", "program": "VASP 6.6.1, with our DFT code for the Born charges, the electronic permittivity and the expansion's effect on the gap; UPET 0.3.1 for the learned potentials; phonopy 4.13.0 to test the phonons; and our own scripts for the force constants, the longest polar waves, Fröhlich's estimate and the expansion", "known_error": "In our tests on tetrahedral group IV, III–V and II–VI semiconductors, 12 slopes near 300 K were typically 12% off measurement, mostly too gentle, and 15 zero-point shifts 40% off (most against the values in Miglio et al., arXiv:2011.12765), mostly too large in size, but other crystals may err far more: in LiH the method missed nearly all of the gap's measured fall from 0 to 300 K."}, "notes": ["Each shift, and each change of the cell, is from the static crystal, whose atoms are at rest. A band edge's shift is positive upward in energy. The edges' wave vectors are the ground state's, and a real or warm crystal may order its valleys otherwise. Excitons, spin–orbit coupling and the phonons' anharmonicity are left out.", "The thermal expansion is by the quasi-harmonic approximation to first order, in the learned potential PET-OMAD, on a structure that the potential relaxed and DFT didn't. Its strains are put on the cell that is given, and DFT gives their effect on the gap.", "Such potentials' expansions are typically 10 to 20% off measurement, and sometimes far more.", "The phonons were calculated in one supercell, of 48 atoms and with one wave vector for its electrons, and interpolated to a mesh of 12×12×12, with a correction for longer polar waves.", "With Te, spin–orbit coupling can change an edge and its shift.", "Fröhlich's binding, αħω, is what the field of the polar phonons alone would give a carrier at its band edge, and is only for comparison. Its mass is the square of the mean of √m over directions and over the edge's bands, a polar phonon's energy from the edge.", "A band edge's k is in the reciprocal vectors of the cell that is given.", "The gap at 300 K is the ground state's gap without spin–orbit coupling plus the shift, so it has that gap's error.", "The remaining notes are on the crystal's structure and ground state.", "A real form can lie above another if it is made at high pressure or temperature. DFT can also misrank two forms, as r²SCAN puts rutile above anatase, and hcp Co above bcc."], "caution": "Some of these results are doubtful; see the notes after them.", "values": {"slope_at_300_K_meV_per_K": -0.31, "zero_point_shift_meV": -50, "shift_at_300_K_meV": -112, "change_from_0_to_300_K_meV": -62, "band_gap_at_300_K_in_r²SCAN_eV": 0.18, "by_vibrations_at_a_fixed_lattice": {"slope_at_300_K_meV_per_K": -0.35, "zero_point_shift_meV": -57, "shift_at_300_K_meV": -127}, "by_thermal_expansion": {"slope_at_300_K_meV_per_K": 0.04, "zero_point_shift_meV": 6, "shift_at_300_K_meV": 15}, "valence_edge_at_a_fixed_lattice": {"at": "a point near k = (0.39, 0, 0.35)", "slope_at_300_K_meV_per_K": 0.4, "zero_point_shift_meV": 60, "shift_at_300_K_meV": 143}, "conduction_edge_at_a_fixed_lattice": {"at": "Γ", "slope_at_300_K_meV_per_K": 0.06, "zero_point_shift_meV": 3, "shift_at_300_K_meV": 15}, "frohlich_coupling": {"hole": 0.32, "electron": 0.17}, "frohlich_binding_meV": {"hole": 10, "electron": 5}, "frohlich_mass_m_e": {"hole": 0.99, "electron": 0.27}, "mean_electronic_permittivity": 17.8, "mean_static_permittivity": 24.3, "mean_polar_phonon_meV": 30, "mean_phonon_meV": 20, "rms_displacement_along_one_axis_pm": {"Ru": {"0 K": 3.1, "300 K": 5.6}, "Te": {"0 K": 3.1, "300 K": 6.0}}, "volume_change_in_a_learned_potential_percent": {"0 K": 0.32, "300 K": 0.81}}, "structure": {"cell": {"a": 6.442}, "sites": [["Ru", "4a", 0, 0, 0], ["Te", "8c", 0.3734, 0.3734, 0.3734]], "relaxed_in": "r²SCAN", "starting_structure": "a measured one from the Crystallography Open Database"}, "measured": ["The measured band gap is 0.39 eV, an indirect gap, corrected for the Burstein–Moss shift, at an unstated temperature, by optical absorption, on a single crystal, taken here to be of the form with space group Pa-3 (Huang et al., Journal of Crystal Growth, 1994).", "A measured gap includes the effects of vibrations and of spin–orbit coupling, which usually narrow it, and an optical one is lower again by the exciton's binding. Where the gap is indirect, a value that isn't said to be direct or indirect may be the lowest direct gap."], "ground_state": {"method": "r²SCAN", "program": "our DFT code", "energy_above_hull_meV_per_atom": 11, "band_gap_eV": 0.3, "band_gap_with_spin_orbit_eV": 0.28, "magnetic_order": "none"}, "notes_on_the_results": {"notes": ["A second learned potential, PET-MAD, gives its own expansion, likewise of a structure that it relaxed, which moves the gap by +7 meV at 0 K and +20 meV at 300 K, with a slope of +0.059 meV/K.", "Halving that mesh moves the shifts at 0 and 300 K by 4 and 4 meV, and the slope by 0.00 meV/K.", "Another valley lies close to the valence edge, and may shift differently.", "The valence edge's shift was taken 0.05 Å⁻¹ from it, at the nearest point that the sums' meshes hold, which makes it less sure.", "The gap is narrower than any on which the supercell's one wave vector has been tested, so that may screen the vibrations wrongly.", "In VASP's runs for the vibrations, the gap between the wave vectors of the ground state's edges is 0.29 eV before any shift.", "The remaining notes are on the crystal's structure and ground state.", "The crystal lies 11 meV per atom above another structure of this formula, a measured one (COD 1528256) in space group Pnnm.", "In r²SCAN, a gap as narrow as this crystal's is often half the real one, or less."]}, "run_times": {"this_property": ["Our DFT code, r²SCAN DFPT permittivity and Born charges with their ground state (12 atoms, 128 k-points, further k-points of its own for the field's response): 1.9 min on 4 vCPUs (Intel Xeon 6975P-C).", "The learned potential PET-OMAD, relaxation, and quasi-harmonic phonons in supercells (12-atom unit cell): 1.9 min on 4 vCPUs (AMD EPYC).", "Our DFT code, r²SCAN single point, 7 runs (12 atoms, 128 k-points): 8 to 9 s each on 4 vCPUs (AMD EPYC), summing to 59 s.", "Our DFT code, r²SCAN single point with band energies, 10 runs (12 atoms, 5×5×5 k-mesh): from 7 s (bands at 1 k-point) to 14 s (bands at 37 k-points) on 4 vCPUs (AMD EPYC), summing to 2.0 min.", "The learned potential PET-MAD, relaxation, and quasi-harmonic phonons in supercells (12-atom unit cell): 1.8 min on 4 vCPUs (AMD EPYC)."]}}